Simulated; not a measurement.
{"title": "Selective deposition: a molecule's loss from a full layer of Si(nPr)(OMe)₃ [trimethoxy(propyl)silane] on amorphous TiO₂ with 4.1 OH per nm², by heat", "notation": "A star marks what is bound to the surface. Where an atom or a bond is called the face's, it may be the layer's.", "scope": "Only a few sorts of loss were searched, and “the by-product” is whatever leaves the layer. The molecule's going back as it came isn't among them. A step that takes a proton of the face's was tried only for a molecule with one nearby. No other isomer of what leaves was searched.", "series": [{"series": "Selective deposition: a molecule's loss from a layer of Si(nPr)(OMe)₃ [trimethoxy(propyl)silane] on each surface, by heat", "what_changes": "the surface"}, {"series": "Selective deposition: a molecule's loss from a layer of each inhibitor on amorphous TiO₂ with 4.1 OH per nm², by heat", "what_changes": "the inhibitor"}], "method": {"slab": "The slab is a free film of fixed area, which a learned potential quenched from the melt and r²SCAN+rVV10 relaxed. Its lower part is held, and its back is bare. r²SCAN+rVV10 chose the places of three split water molecules on top, and found none of the potential's annealed forms lower. It carries a layer of SiC₅H₁₃O₂ from Si(nPr)(OMe)₃, held by Si–O and O–Ti bonds, in place of some of the face's H (Si(nPr)(OMe)₃ + H* → SiC₅H₁₃O₂* + CH₄O), with 3 in the cell, or 2.0 per nm². Learned potentials proposed that packing, and it's full by our own criterion. For each sort of loss up to three molecules were tried, from the half that the potential finds better held (or the nearest pairs, for a disulfide), and the easiest is given. A weaker one may go sooner, and the last ones later. For this record DFT relaxed all but the 47 held atoms of the slab's 177 (Ti₃₆Si₃C₁₅H₄₂O₈₁), in a periodic cell of 13.00 by 13.00 Å at 120° (1.46 nm²) that is 32.5 Å high.", "dft": "Plane-wave PAW DFT, with a cutoff of 540 eV (around which the plane waves fade out), the Γ point alone, Gaussian smearing of 0.01 eV and a dipole correction. Each gas is one molecule in a box, at the same cutoff. Structures were converged on r²SCAN+rVV10's own forces, to 0.03 eV/Å unless a doubt says otherwise, by our optimiser, in which a learned potential only chooses the next point. Each energy is then a single point with a search for lower electronic states, magnetic ones included. The values in HSE06-D3(BJ), optB88-vdW, rev-vdW-DF2 and ωB97M-V are such single points on r²SCAN+rVV10's structures, and not those methods' own minima or saddles.", "search_for_reactions": "The sorts of reaction were chosen by rule, from the molecule's groups and the face's sites. Each was searched with the potential PET-MAD (PET-MAD-S 1.6, learned from r²SCAN without spin), with D3(BJ) added, from many conformers at a few sites of each kind, by climbing from half-made bonds and by driving them. DFT followed the likeliest paths of the likeliest sorts, going by their tops and by how firmly their products are held. A product is its own path's, and a lower one may lie at another site. A saddle has a negative curvature in DFT, and was followed down on both sides. No barrier was searched for between the layer and a path's own start. A lower path, or another reaction altogether, may exist.", "warnings": "The optimiser's points go through the program's interface for dynamics, which can warn of a trajectory's energy whenever the search jumps to an unrelated structure. A real change of electronic state at a given structure shows against its single point, and is then listed as a doubt.", "states": "All of these are r²SCAN+rVV10's, unless a key names another method. An atom's number is its place in the cell, and a bonded neighbour is any atom within about 1.3 times the sum of the covalent radii, which at a saddle can be a mere contact. Energies count from the surface before the step, with any arriving gas far away. An imaginary wavenumber is from DFT's curvature along a direction that the optimiser's model gave, so its size is a lower limit. A slab's gap and edges are those of the whole thin slab at its k-points, surface states and underside included, so they aren't the material's own. Where a molecule has no bound empty level, its LUMO is a state of its box. The dipole is the whole cell's, and is positive where its positive end is on top. Lists of vibrations hold the other atoms still, and so can give a smaller imaginary one. Positions are those of the molecule and the atoms that hold it, with the vacuum along +z."}, "known_errors": ["This method's transition states missed our check against measurements: r²SCAN+rVV10 put 18 of 19, mostly of small molecules on silicon and metals, lower against the gas than experiments do, and was off by 0.38 eV on average (76% of their mean size, or 3.7 decades in a rate at 250 °C), and rev-vdW-DF2 by 0.30 eV (59%). A second check judged r²SCAN+rVV10's mean errors by pass marks that we fixed beforehand. Its measurements are mostly of small molecules, and its desorptions mostly of weakly bound ones, near 200 K. The 55 free-energy barriers to desorption from metals were 22% off, mostly too high, which passes, but is no better than guessing one value for all (rev-vdW-DF2 was 30% off, mostly too low, and misses). Without Au and Ag r²SCAN+rVV10's error is 32%, which would miss. The 31 on bare oxides and graphite were 18% off, which passes (rev-vdW-DF2 was 29% off, and misses). The 20 prefactors of desorption were 1.5 decades off, mostly too high, which only just passes, but is no better than guessing one value for all. The 16 free-energy barriers to a first reaction on metals were 26% off, mostly too low, which misses (rev-vdW-DF2 was 26% off, mostly too low, and misses). The 14 free-energy barriers to a layer's decomposition on metals were 51% off, mostly too high, which misses, and is no better than guessing one value for all (rev-vdW-DF2 was 50% off, and misses). The worst was four times too high, in a perfect layer that left its fragments no free site, and 3 more layers gave no value. The 10 chances that a precursor reacts at a collision were 4.2 decades off, too high in 8, which misses, and is no better than guessing one value for all (rev-vdW-DF2 was 4.0 decades off, too high in 8, and misses). About half of those references are our estimates from the dose that saturates a face, whereas the calculation is for its best site. The 12 chances that H₂ or CH₄ reacts at a collision with a metal were 1.6 decades off, too high in 12, which passes (rev-vdW-DF2 was 1.0 decades off, too high in 10, and passes). The 43 full layers' densities were 27% off, which misses. On metals the outcome was right for 42 of 43 molecules that react on heating, and 18 of 27 that leave whole, which misses. Another 5 of its slowest cases hadn't ended. No rate was checked for a precursor of Mo, Ru or Hf, on a native oxide, or for any precursor on a layer.", "Outside the rates, energies are electronic ones, extrapolated to no smearing, with no zero-point, thermal or entropy terms and no spin–orbit coupling. They hold for this slab and coverage, and the slab's size wasn't varied for this case.", "The layer is one small, perfect patch, and its neighbours' rearranging adds noise to every energy. A molecule beside a gap, a step or an earlier loss may go much sooner. One that has made further bonds to the face or to its neighbours, which this layer leaves out, may go much later.", "These are calculated steps on ideal slabs, and no forecast of whether or where a film grows, even where the methods agree. A rule that we built on such steps called 22 of 50 published cases of selective deposition rightly (44%), where always saying “no selectivity” gets 25."], "doubts": ["Some of these results are doubtful; see the notes after them."], "reactions": [{"sort": "loss of its tail with a proton of the face's", "equation": "C₅H₁₃O₂Si* + H* → C₃H₈ + C₂H₆O₂Si*", "reacting_bonds": {"where_the_path's_search_began": "with the proton of an OH bonded to two Ti, for the first molecule that was tried", "bonds_to_form": ["H111–C139"], "bonds_to_break": ["Si136–C139", "O110–H111"], "pairs_that_the_search_drew_together": ["Si136–O110"]}, "outcome": "One saddle was found on the path.", "doubts": ["Some of these results are doubtful; see the notes after them."], "values": [{"quantity": "energy of the highest saddle, from the surface before it", "eV": {"r²SCAN+rVV10": 1.93, "HSE06-D3(BJ)": 2.08, "optB88-vdW": 2.09, "rev-vdW-DF2": 1.88, "ωB97M-V": 2.23}, "agreement": "The slab's 5 methods with dispersion agree on the sign, and span 0.35 eV, or 18% of r²SCAN+rVV10's value."}, {"quantity": "reaction energy with all the products on the surface, from the surface before it", "eV": {"r²SCAN+rVV10": -0.09, "HSE06-D3(BJ)": 0.03, "optB88-vdW": 0.02, "rev-vdW-DF2": -0.1, "ωB97M-V": 0.09}, "agreement": "The slab's 5 methods with dispersion disagree on the sign, and span 0.19 eV, about a value near zero."}, {"quantity": "reaction energy with the by-product in the gas, from the surface before it", "eV": {"r²SCAN+rVV10": 0.2, "HSE06-D3(BJ)": 0.34, "optB88-vdW": 0.4, "rev-vdW-DF2": 0.13, "ωB97M-V": 0.42}, "agreement": "The slab's 5 methods with dispersion agree on the sign, and span 0.29 eV, or 145% of r²SCAN+rVV10's value."}, {"quantity": "desorption energy of the by-product, which includes the surface's relaxation afterwards, with no barrier searched for", "eV": {"r²SCAN+rVV10": 0.28, "HSE06-D3(BJ)": 0.31, "optB88-vdW": 0.38, "rev-vdW-DF2": 0.23, "ωB97M-V": 0.33}, "agreement": "The slab's 5 methods with dispersion agree on the sign, and span 0.15 eV, or 54% of r²SCAN+rVV10's value."}], "states": [{"state": "the path's start", "is": "a minimum", "energy_eV": 0.69, "lengths_Å": {"H111–C139": 2.72, "Si136–C139": 1.89, "O110–H111": 0.97, "Si136–O110": 1.88}, "other_bonds_since_the_reactants": "Ti22–O148, Ti49–O153, O51–Si136 and Ti67–O92 formed"}, {"state": "the saddle", "is": "a saddle", "energy_eV": 1.93, "lengths_Å": {"H111–C139": 1.42, "Si136–C139": 2.08, "O110–H111": 1.22, "Si136–O110": 1.91}, "angles_deg": {"Si136–C139–H111": 57, "O110–H111–C139": 158}, "imaginary_wavenumber_per_cm": 1273, "bonded_neighbours_Å": {"O110": "H111 1.22, Si136 1.91, Ti49 2.02, Ti28 2.05", "H111": "O110 1.22, Si136 1.76", "Si136": "O148 1.66, O81 1.73, O51 1.82, O153 1.83, O110 1.91, H111 1.76, C139 2.08, Ti49 2.74", "C139": "H145 1.10, H146 1.10, C138 1.52, Si136 2.08"}, "bader_charges_e": {"O110": -1.33, "H111": 0.47, "Si136": 3.27, "C139": -0.62}, "gap_eV": {"r²SCAN+rVV10": 2.55, "HSE06-D3(BJ)": 3.66}, "dipole_e_Å": 0.96, "other_bonds_since_the_reactants": "Ti49–Si136, Ti49–O153 and O51–Si136 formed"}, {"state": "the path's end", "is": "a minimum", "energy_eV": -0.09, "lengths_Å": {"H111–C139": 1.09, "Si136–C139": 3.88, "O110–H111": 3.02, "Si136–O110": 1.66}, "bonded_neighbours_Å": {"O110": "Si136 1.66, Ti28 2.01, Ti49 2.04", "H111": "C139 1.09", "Si136": "O148 1.62, O110 1.66, O81 1.72, O51 1.73, O153 1.86, Ti49 2.62", "C139": "H111 1.09, H145 1.09, H146 1.09, C138 1.52"}, "bader_charges_e": {"O110": -1.42, "H111": -0.02, "Si136": 3.32, "C139": 0.03}, "gap_eV": {"r²SCAN+rVV10": 2.61, "HSE06-D3(BJ)": 3.78}, "dipole_e_Å": 0.76, "other_bonds_since_the_reactants": "Ti49–Si136, Ti49–O153 and O51–Si136 formed"}, {"state": "the surface after the step", "is": "a minimum", "lengths_Å": {"Si136–O110": 1.66}, "bonded_neighbours_Å": {"O110": "Si136 1.66, Ti28 2.01, Ti49 2.04", "Si136": "O148 1.62, O110 1.66, O81 1.72, O51 1.73, O153 1.87, Ti49 2.62"}, "bader_charges_e": {"O110": -1.43, "Si136": 3.32}, "gap_eV": {"r²SCAN+rVV10": 2.62, "HSE06-D3(BJ)": 3.82}, "band_edges_from_the_vacuum_eV": {"r²SCAN+rVV10": {"highest_filled": -6.65, "lowest_empty": -4.02}, "HSE06-D3(BJ)": {"highest_filled": -7.42, "lowest_empty": -3.6}}, "dipole_e_Å": 0.79, "other_bonds_since_the_reactants": "Ti49–Si136, Ti49–O153 and O51–Si136 formed"}, {"state": "the leaving gas", "is": "a molecule of C₃H₈", "lengths_Å": {"H111–C139": 1.09}, "bonded_neighbours_Å": {"H111": "C139 1.09", "C139": "H111 1.09, H145 1.09, H146 1.09, C138 1.52"}, "bader_charges_e": {"H111": -0.02, "C139": 0.05}, "homo_lumo_gap_eV": {"r²SCAN+rVV10": 7.93, "HSE06-D3(BJ)": 8.32}}], "vibrations_at_its_top": {"method": "r²SCAN+rVV10, harmonic, with imaginary wavenumbers written as negative", "moving_atoms": "C3H8OSi", "zero_point_energy_less_the_reactants_eV": -0.15, "wavenumbers_per_cm": [3088, 3079, 3046, 3031, 3008, 3004, 2965, 1769, 1497, 1491, 1480, 1406, 1398, 1349, 1318, 1263, 1230, 1141, 1061, 1020, 998, 911, 803, 686, 669, 610, 564, 556, 495, 416, 362, 316, 260, 244, 200, 117, 63, 37, -1267]}, "positions_Å": {"the saddle": "Ti28 9.14 -1.29 15.66; Ti49 8.93 1.88 16.01; O110 9.93 0.28 16.72; H111 10.75 0.07 17.59; Si136 11.54 1.32 16.64; C137 12.64 0.09 20.73; C138 11.94 0.88 19.63; C139 11.98 0.14 18.29; H140 12.62 0.62 21.69; H141 12.16 -0.88 20.88; H142 13.68 -0.11 20.48; H143 10.91 1.08 19.91; H144 12.42 1.86 19.52; H145 13.01 -0.01 17.94; H146 11.66 -0.90 18.43", "the surface after the step": "Ti28 9.16 -1.30 15.69; Ti49 8.86 1.89 15.99; O51 10.85 2.26 15.34; O81 12.15 0.11 15.59; O110 9.92 0.29 16.66; Si136 11.31 1.19 16.62; O148 12.50 1.49 17.68; O153 10.15 2.33 17.55"}, "notes_on_the_results": {"doubts": ["The path's start lies 0.69 eV above the surface before the step. No path up to it was converged, so a higher saddle may lie there.", "By the path's start, Ti67–O92 formed too. The energies include that."]}}, {"sort": "leaving with a proton of the face's", "equation": "C₅H₁₃O₃Si* + H* → C₅H₁₄O₃Si", "reacting_bonds": {"where_the_path's_search_began": "with the proton of an OH bonded to two Ti, for the second molecule that was tried", "bonds_to_form": ["H112–O113"], "bonds_to_break": ["O102–H112"], "bonds_free_to_break_or_stay": ["O132–Ti28", "O113–Ti100"]}, "outcome": "One saddle was found on the path.", "values": [{"quantity": "energy of the highest saddle, from the surface before it", "eV": {"r²SCAN+rVV10": 0.82, "HSE06-D3(BJ)": 0.91, "optB88-vdW": 0.8, "rev-vdW-DF2": 0.78, "ωB97M-V": 0.96}, "agreement": "The slab's 5 methods with dispersion agree on the sign, and span 0.18 eV, or 22% of r²SCAN+rVV10's value."}, {"quantity": "reaction energy with all the products on the surface, from the surface before it", "eV": {"r²SCAN+rVV10": 0.79, "HSE06-D3(BJ)": 0.87, "optB88-vdW": 0.76, "rev-vdW-DF2": 0.75, "ωB97M-V": 0.88}, "agreement": "The slab's 5 methods with dispersion agree on the sign, and span 0.13 eV, or 16% of r²SCAN+rVV10's value."}, {"quantity": "reaction energy with the by-product in the gas, from the surface before it", "eV": {"r²SCAN+rVV10": 2.71, "HSE06-D3(BJ)": 2.73, "optB88-vdW": 2.69, "rev-vdW-DF2": 2.3, "ωB97M-V": 2.89}, "agreement": "The slab's 5 methods with dispersion agree on the sign, and span 0.59 eV, or 22% of r²SCAN+rVV10's value."}, {"quantity": "desorption energy of the by-product, which includes the surface's relaxation afterwards, with no barrier searched for", "eV": {"r²SCAN+rVV10": 1.92, "HSE06-D3(BJ)": 1.86, "optB88-vdW": 1.93, "rev-vdW-DF2": 1.55, "ωB97M-V": 2.01}, "agreement": "The slab's 5 methods with dispersion agree on the sign, and span 0.46 eV, or 24% of r²SCAN+rVV10's value."}], "states": [{"state": "the saddle", "is": "a saddle", "energy_eV": 0.82, "lengths_Å": {"H112–O113": 1.15, "O102–H112": 1.3, "O132–Ti28": 2.38, "O113–Ti100": 2.21}, "angles_deg": {"O102–H112–O113": 165, "Ti100–O113–H112": 107}, "imaginary_wavenumber_per_cm": 566, "bonded_neighbours_Å": {"Ti28": "O89 1.81, O38 1.85, O14 1.88, O102 2.00, O110 2.10, O132 2.38", "Ti100": "O11 1.76, O89 1.87, O71 1.90, O50 2.06, O113 2.21, O127 2.26", "O102": "Ti49 1.87, Ti28 2.00", "H112": "O113 1.15", "O113": "H112 1.15, Si115 1.63, Ti100 2.21", "O132": "C131 1.44, Si115 1.64, Ti28 2.38"}, "bader_charges_e": {"Ti28": 2.33, "Ti100": 2.33, "O102": -1.2, "H112": 0.65, "O113": -1.48, "O132": -1.42}, "gap_eV": {"r²SCAN+rVV10": 2.92, "HSE06-D3(BJ)": 4.1}, "dipole_e_Å": 1.33, "other_bonds_since_the_reactants": "Ti100–O127 formed"}, {"state": "the path's end", "is": "a minimum", "energy_eV": 0.79, "lengths_Å": {"H112–O113": 1.03, "O102–H112": 1.57, "O132–Ti28": 2.4, "O113–Ti100": 2.3}, "bonded_neighbours_Å": {"Ti28": "O89 1.82, O38 1.86, O14 1.88, O102 1.96, O110 2.10, O132 2.40", "Ti100": "O11 1.75, O89 1.86, O71 1.89, O50 2.03, O127 2.27, O113 2.30", "O102": "Ti49 1.84, Ti28 1.96", "H112": "O113 1.03", "O113": "H112 1.03, Si115 1.64, Ti100 2.30", "O132": "C131 1.44, Si115 1.64, Ti28 2.40"}, "bader_charges_e": {"Ti28": 2.33, "Ti100": 2.32, "O102": -1.17, "H112": 0.66, "O113": -1.48, "O132": -1.43}, "gap_eV": {"r²SCAN+rVV10": 2.9, "HSE06-D3(BJ)": 4.09}, "dipole_e_Å": 1.36, "other_bonds_since_the_reactants": "Ti100–O127 formed"}, {"state": "the surface after the step", "is": "a minimum", "bonded_neighbours_Å": {"Ti28": "O38 1.86, O89 1.87, O102 1.89, O14 1.91, O110 2.00", "Ti100": "O11 1.75, O89 1.80, O71 1.83, O50 1.93", "O102": "Ti49 1.80, Ti28 1.89"}, "bader_charges_e": {"Ti28": 2.33, "Ti100": 2.27, "O102": -1.1}, "gap_eV": {"r²SCAN+rVV10": 2.43, "HSE06-D3(BJ)": 3.63}, "band_edges_from_the_vacuum_eV": {"r²SCAN+rVV10": {"highest_filled": -6.51, "lowest_empty": -4.08}, "HSE06-D3(BJ)": {"highest_filled": -7.23, "lowest_empty": -3.6}}, "dipole_e_Å": 0.74}]}], "rates": {"about": "Rates are by transition-state theory, from each named method's energies on r²SCAN+rVV10's structures, with a value for each temperature. The spread is the range of the methods' logarithms. rev-vdW-DF2 and optB88-vdW are close kin, so their agreement shows little. Gases are ideal, with their translation, rigid rotation, symmetry number and spin. Calculated vibrations are r²SCAN+rVV10's harmonic ones, of the whole molecule and of the surface's light atoms that it engages. A small imaginary one counts as real, and any under 50 cm⁻¹ is raised to that. Estimated vibrations come from a rule of ours, which turns a gas's rigid motions into soft vibrations and is fitted to calculated ones, so their prefactors are only typical ones. On 919 calculated states, most of them outside that fit, it misses the free energy's thermal part by 12% on average (about 13-fold in a rate at 280 °C), and by far more with bulky ligands, so it's shifted to match a like calculated state where there is one. Every site is taken to cover 0.2 nm², to match the calculated one, to ignore its neighbours and to trap each molecule that strikes it while it's empty. Desorption follows from that by detailed balance. “At once” marks a constant over kT/h, about 10¹³ s⁻¹, where this theory fails and no spread is given. A reaction's rate is how fast an unreacted site is converted for good, if that were its only reaction. A layer's group that leaves as a molecule counts as lost only once it's in the gas. Tunnelling, other conformers and a weakly bound molecule's free gliding are left out, so the spread isn't the whole error. These are single steps on an ideal face, and not rates of growth.", "celsius": [150, 250, 350, 450], "reactions": [{"equation": "C₅H₁₃O₂Si* + H* → C₃H₈ + C₂H₆O₂Si*", "vibrations": "calculated", "over_its_transition_state": {"log10_prefactor_per_second_at_250_C": 13.4, "arrhenius_activation_energy_eV_at_250_C": {"r²SCAN+rVV10": 1.8, "rev-vdW-DF2": 1.76, "optB88-vdW": 1.97, "HSE06-D3(BJ)": 1.95, "ωB97M-V": 2.11}, "log10_rate_constant_per_second": {"r²SCAN+rVV10": [-8.1, -4.0, -1.2, 0.8], "rev-vdW-DF2": [-7.5, -3.5, -0.8, 1.2], "optB88-vdW": [-10.0, -5.6, -2.5, -0.3], "HSE06-D3(BJ)": [-9.8, -5.4, -2.4, -0.2], "ωB97M-V": [-11.7, -6.9, -3.6, -1.3], "spread": [4.2, 3.4, 2.8, 2.5]}}, "log10_reverse_rate_constant_per_second": {"r²SCAN+rVV10": [-10.9, -6.6, -3.7, -1.6], "rev-vdW-DF2": [-10.5, -6.3, -3.4, -1.3], "optB88-vdW": [-11.5, -7.1, -4.1, -1.9], "HSE06-D3(BJ)": [-11.2, -6.9, -3.9, -1.8], "ωB97M-V": [-12.4, -7.8, -4.7, -2.5], "spread": [1.9, 1.5, 1.3, 1.2]}, "desorption_of_its_by_product": {"log10_rate_constant_per_second": {"r²SCAN+rVV10": ["at once", "at once", "at once", "at once"], "rev-vdW-DF2": ["at once", "at once", "at once", "at once"], "optB88-vdW": [12.3, 12.9, "at once", "at once"], "HSE06-D3(BJ)": ["at once", "at once", "at once", "at once"], "ωB97M-V": [12.8, "at once", "at once", "at once"]}}, "log10_rate_per_site_per_second_if_it_were_the_only_reaction": {"r²SCAN+rVV10": [-8.1, -4.0, -1.2, 0.8], "rev-vdW-DF2": [-7.5, -3.5, -0.8, 1.2], "optB88-vdW": [-10.0, -5.6, -2.5, -0.3], "HSE06-D3(BJ)": [-9.8, -5.4, -2.4, -0.2], "ωB97M-V": [-11.7, -6.9, -3.6, -1.3], "spread": [4.2, 3.4, 2.8, 2.5]}}, {"equation": "C₅H₁₃O₃Si* + H* → C₅H₁₄O₃Si", "vibrations": "calculated and estimated", "over_its_transition_state": {"log10_prefactor_per_second_at_250_C": 13.2, "arrhenius_activation_energy_eV_at_250_C": {"r²SCAN+rVV10": 0.71, "rev-vdW-DF2": 0.66, "optB88-vdW": 0.69, "HSE06-D3(BJ)": 0.79, "ωB97M-V": 0.85}, "log10_rate_constant_per_second": {"r²SCAN+rVV10": [4.8, 6.4, 7.5, 8.3], "rev-vdW-DF2": [5.3, 6.8, 7.8, 8.6], "optB88-vdW": [5.0, 6.6, 7.6, 8.4], "HSE06-D3(BJ)": [3.7, 5.5, 6.8, 7.7], "ωB97M-V": [3.1, 5.0, 6.3, 7.3], "spread": [2.2, 1.8, 1.5, 1.3]}}, "log10_reverse_rate_constant_per_second": {"r²SCAN+rVV10": ["at once", "at once", "at once", "at once"], "rev-vdW-DF2": ["at once", "at once", "at once", "at once"], "optB88-vdW": ["at once", "at once", "at once", "at once"], "HSE06-D3(BJ)": ["at once", "at once", "at once", "at once"], "ωB97M-V": [12.7, 12.8, 13.0, 13.0]}, "desorption_of_its_by_product": {"log10_prefactor_per_second_at_250_C": 20.2, "arrhenius_activation_energy_eV_at_250_C": {"r²SCAN+rVV10": 1.91, "rev-vdW-DF2": 1.54, "optB88-vdW": 1.92, "HSE06-D3(BJ)": 1.85, "ωB97M-V": 1.99}, "log10_rate_constant_per_second": {"r²SCAN+rVV10": [-2.5, 1.9, 4.8, 6.9], "rev-vdW-DF2": [1.9, 5.4, 7.8, 9.5], "optB88-vdW": [-2.7, 1.7, 4.7, 6.8], "HSE06-D3(BJ)": [-1.9, 2.4, 5.2, 7.3], "ωB97M-V": [-3.6, 1.0, 4.1, 6.3], "spread": [5.5, 4.4, 3.7, 3.2]}}, "log10_rate_per_site_per_second_if_it_were_the_only_reaction": {"r²SCAN+rVV10": [-11.0, -5.1, -1.1, 1.8], "rev-vdW-DF2": [-6.2, -1.2, 2.2, 4.6], "optB88-vdW": [-10.8, -4.9, -0.9, 1.9], "HSE06-D3(BJ)": [-11.3, -5.3, -1.3, 1.6], "ωB97M-V": [-13.2, -6.8, -2.5, 0.5], "spread": [7.0, 5.6, 4.7, 4.1]}}]}, "notes_on_the_results": {"doubts": ["This is one patch of 1.5 nm² of one glass, whose sites differ from each other and from other patches'. It has a hollow about 5 Å deep. In r²SCAN+rVV10 its three water molecules gain 1.35, 1.05 and 0.44 eV in turn, so the last is too weakly bound to stay even in moist air, and the second would probably desorb in a hot, dry reactor.", "The layer is crowded, in that its weakest molecule gains 0.6 eV less than a lone one in r²SCAN+rVV10. Any one molecule's loss can relieve that, so a fast loss may only thin the layer."]}, "run_times": ["r²SCAN+rVV10 relaxation, with the learned potential PET-MAD choosing the steps, 3 runs (154 to 177 atoms): 61 to 156 s each on 16 vCPUs (AMD EPYC).", "r²SCAN+rVV10 single point, with a search for lower electronic states, 11 runs (154 to 177 atoms): 116 to 705 s each on 16 vCPUs (AMD EPYC, Intel Xeon).", "search for the step's paths with the learned potential PET-MAD and D3(BJ), 2 runs (177 atoms): 4,228 to 4,868 s each on 32 vCPUs (AMD EPYC).", "r²SCAN+rVV10 search for saddles and their ends in the DFT code, with the learned potential PET-MAD choosing the steps, 2 runs (177 atoms): 709 to 5,237 s each on 16 vCPUs (AMD EPYC, Intel Xeon).", "r²SCAN+rVV10 relaxation of a molecule in the DFT code, with the learned potential PET-MAD choosing the steps, 2 runs (11 to 23 atoms): 21 to 100 s each on 8 vCPUs (AMD EPYC, Intel Xeon).", "r²SCAN+rVV10 single point of a molecule in the DFT code, with a search for lower electronic states, 2 runs (11 to 23 atoms): 42 to 148 s each on 8 vCPUs (Intel Xeon).", "rev-vdW-DF2 single point of a molecule in the DFT code, with a search for lower electronic states, 2 runs (11 to 23 atoms): 53 to 92 s each on 8 vCPUs (Intel Xeon).", "optB88-vdW single point of a molecule in the DFT code, with a search for lower electronic states, 2 runs (11 to 23 atoms): 52 to 91 s each on 8 vCPUs (Intel Xeon).", "HSE06-D3(BJ) single point of a molecule in the DFT code, with a search for lower electronic states (11 atoms): 64 s on 8 vCPUs (Intel Xeon).", "ωB97M-V single point of a molecule in the DFT code, with a search for lower electronic states (11 atoms): 139 s on 8 vCPUs (Intel Xeon).", "rev-vdW-DF2 single point, with a search for lower electronic states (177 atoms): 89 s on 16 vCPUs (Intel Xeon).", "optB88-vdW single point, with a search for lower electronic states (177 atoms): 65 s on 16 vCPUs (AMD EPYC).", "HSE06-D3(BJ) single point, with a search for lower electronic states (177 atoms): 890 s on 16 vCPUs (Intel Xeon).", "ωB97M-V single point, with a search for lower electronic states (177 atoms): 5,259 s on 16 vCPUs (Intel Xeon).", "rev-vdW-DF2 single points on 3 structures in the DFT code, with a search for lower electronic states, 2 runs (177 atoms): 198 to 225 s each on 16 vCPUs (AMD EPYC).", "optB88-vdW single points on 3 structures in the DFT code, with a search for lower electronic states, 2 runs (177 atoms): 853 to 1,003 s each on 16 vCPUs (Intel Xeon).", "HSE06-D3(BJ) single points on 3 structures in the DFT code, with a search for lower electronic states, 2 runs (177 atoms): 3,293 to 5,220 s each on 16 vCPUs (Intel Xeon).", "ωB97M-V single points on 3 structures in the DFT code, with a search for lower electronic states, 2 runs (177 atoms): 6,417 to 6,527 s each on 16 vCPUs (AMD EPYC).", "HSE06-D3(BJ) single point of a molecule in the DFT code, with a search for lower electronic states (23 atoms): 30 s on 16 vCPUs (AMD EPYC).", "ωB97M-V single point of a molecule in the DFT code, with a search for lower electronic states (23 atoms): 67 s on 16 vCPUs (AMD EPYC).", "r²SCAN+rVV10 force constants by finite differences in the DFT code, 8 runs (166 to 177 atoms): 235 to 1,480 s each on 16 vCPUs (AMD EPYC, Intel Xeon).", "r²SCAN+rVV10 force constants by finite differences in the DFT code (11 atoms): 577 s on 8 vCPUs (Intel Xeon)."]}